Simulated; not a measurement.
{"subject": "Segregation of C as an interstitial to the coincidence interface of Si-terminated CoSi2(111) with Si-terminated 3C-SiC(111)", "series": ["Guests as interstitials at the coincidence interface of Si-terminated CoSi2(111) with Si-terminated 3C-SiC(111), in which the guest changes", "C as an interstitial at the interfaces of CoSi2 (fluorite), in which the other material or the faces that meet changes"], "method": "Plane-wave PAW r²SCAN, at a cutoff of 510 eV, with no spin–orbit coupling, zero-point energy or entropy. The periodic cell has 212 sites and one guest for every 1.10 nm² of the interface, 11.3 Å from its images. Its size is fixed, and its second interface, whose atoms are held, is 12.5 Å away across the CoSi2. The learned potential PET-MAD proposed forms at the interface from 66 starts. r²SCAN relaxed 6 of those forms, mostly the likeliest to be lowest. The perfect crystal, in a cell of 96 sites, was searched likewise. The potential also started the guest on the host's sites, with that atom pushed into a hole or onto the face, and in further holes. Forms that DFT found lower from those are included. Throughout, the perfect crystal included, the guest is an added atom. It may prefer another sort of site, which isn't compared here. A guest beside a vacancy wasn't tried, and a large one may lie lower there. Nor was it tried on the sites of the SiC or inside that, where it may lie lower. Relaxations ran to 0.015 eV/Å, looser than the program's default, on 4 k-points with a Gaussian smearing of 0.25 eV. Each energy is a single point on 25 k-points, at a smearing of 0.15 eV, with a search for lower electronic states, extrapolated to no smearing. In those the program solves a few k-points and interpolates to the rest, which isn't its default, and the search's trials take a coarser mesh. The other cells' meshes are about as dense. The other methods are such single points on r²SCAN's lowest structures, scaled to their own volume of CoSi2: PBEsol (390 eV, lengths × 0.9993) and RPBE (390 eV, lengths × 1.0144). Neighbours are an element's atoms up to 1.25 times as far as its nearest. A segregation energy is a form's energy less that of the guest's lowest form in the perfect crystal, so a negative one means that the interface binds it. Whether the guest would dissolve or precipitate isn't tested.", "known_errors": "In our tests on 6 cases at interfaces, twice the area moved the lowest segregation energy by 0.04 eV on average (8% of the mean size, and at most 0.11 eV), and the change in the work of separation by 0.07 eV on average (8% of the mean size, and at most 0.18 eV). Harder searches on other potentials found a form over 0.05 eV lower, in the bulk or at the interface, in none of 20 random cases, and on the faces in 4 of 20. None of those tests had a compound wire or SiO2. An added guest in a conducting compound has many forms. ", "lab_check": "Too few measurements could be compared to pass or fail our segregation energies at interfaces. Against the only one, a loosely measured enthalpy at Al's interface with Al₂O₃, r²SCAN bound the guest too weakly, by 57% of the measured size.", "clean_interface": {"method": "r²SCAN", "surface_cells_of_wire_and_partner": [9, 13], "angle_between_their_shortest_lattice_vectors_deg": 13.9, "wire_strain_percent": 0, "partner_principal_strains_percent": [1.5, 1.5], "wire_thickness_A": 12.5, "partner_thickness_A": 10.2, "wire_atoms_in_a_full_layer": 27, "wire_atoms_added_at_the_interface": 0, "wires_outer_layers": [{"atoms": 27, "spacing_from_the_partners_first_layer_A": 2.81}], "pairs_across_the_interface": {"Co-C": {"shortest_A": 3.48}, "Co-Si": {"shortest_A": 2.53, "within_2.84_A": {"pairs_per_nm2": 5.4, "mean_A": 2.58}}, "Si-C": {"shortest_A": 2.94}, "Si-Si": {"shortest_A": 2.36, "within_2.66_A": {"pairs_per_nm2": 8.2, "mean_A": 2.46}}}, "a_layer_of_the_wire": "It has 3 planes, over which its values are means. The outermost plane is 2.18 Å from the partner's first layer.", "work_of_separation_J_m2": 2.98, "work_of_parting_one_layer_within_the_wire_J_m2": 3.09, "found_by": "learned potentials' searches over translations and the number of the wire's formula units, with the lowest forms relaxed in r²SCAN. The orientation and termination were chosen, and the interface was kept sharp."}, "in_the_perfect_crystal": [{"form": "on a site of Co, whose atom it has pushed into a hole", "r²SCAN": {"site_without_the_guest": {"neighbours": "8 Si at a mean 2.30 Å", "Voronoi_volume_A3": 10.6}, "guest_to_the_pushed_atom_A": 4.67, "guest_to_neighbours_A": {"Si": [2.11, 2.12, 2.13, 2.13, 2.23, 2.56, 2.57, 2.62]}, "guest_Voronoi_volume_A3": 10.4, "largest_move_of_the_host_but_for_the_pushed_atom_A": 0.26, "guest_Bader_charge_e": -2.26}}, {"form": "interstitial", "r²SCAN": {"nearest_site_of_the_clean_cell_A": 1.33, "guest_to_neighbours_A": {"Si": [1.74, 1.74], "Co": [1.81, 1.82]}, "guest_Voronoi_volume_A3": 10.2, "largest_move_of_the_host_A": 0.41, "guest_Bader_charge_e": -2.05, "above_the_lowest_eV": 0.9}}], "at_the_interface": [{"form": "interstitial, 0.7 Å from the plane", "such_places_per_nm2": 2.72, "r²SCAN": {"nearest_site_of_the_clean_cell_A": 1.62, "guest_to_neighbours_A": {"Si": [1.82, 1.91, 1.94], "Co": [2.02, 2.02]}, "guest_Voronoi_volume_A3": 9.2, "largest_move_of_the_host_A": 0.27, "guest_Bader_charge_e": -2.37, "segregation_energy_eV": -2.0}}, {"form": "interstitial, 2.2 Å from the plane", "such_places_per_nm2": 2.72, "r²SCAN": {"nearest_site_of_the_clean_cell_A": 0.78, "guest_to_neighbours_A": {"Co": [1.86], "Si": [1.94, 1.94, 1.95, 1.98]}, "guest_Voronoi_volume_A3": 9.1, "largest_move_of_the_host_A": 1.17, "guest_Bader_charge_e": -2.61, "segregation_energy_eV": -0.68}}, {"form": "interstitial, 0.4 Å from the plane, towards the SiC", "such_places_per_nm2": 2.72, "r²SCAN": {"nearest_site_of_the_clean_cell_A": 1.5, "guest_to_neighbours_A": {"C": [1.54], "Si": [1.81, 1.86]}, "guest_Voronoi_volume_A3": 9.3, "largest_move_of_the_host_A": 0.78, "guest_Bader_charge_e": -1.63, "segregation_energy_eV": -0.54}}, {"form": "interstitial, on the plane", "such_places_per_nm2": 2.72, "r²SCAN": {"nearest_site_of_the_clean_cell_A": 1.48, "guest_to_neighbours_A": {"Si": [1.78, 1.9, 1.96], "Co": [1.93], "C": [2.45, 2.77, 2.83]}, "guest_Voronoi_volume_A3": 9.8, "largest_move_of_the_host_A": 0.45, "guest_Bader_charge_e": -2.33, "segregation_energy_eV": -0.51}}, {"form": "interstitial, on the plane", "such_places_per_nm2": 2.72, "r²SCAN": {"nearest_site_of_the_clean_cell_A": 1.44, "guest_to_neighbours_A": {"Co": [1.9], "Si": [1.94, 1.94, 1.97, 2.23], "C": [2.48, 2.93, 3.0]}, "guest_Voronoi_volume_A3": 9.6, "largest_move_of_the_host_A": 0.5, "guest_Bader_charge_e": -2.25, "segregation_energy_eV": -0.5}}, {"form": "interstitial, 0.4 Å from the plane", "such_places_per_nm2": 2.72, "r²SCAN": {"nearest_site_of_the_clean_cell_A": 1.26, "guest_to_neighbours_A": {"Co": [1.77], "Si": [1.79, 1.92, 2.06]}, "guest_Voronoi_volume_A3": 10.6, "largest_move_of_the_host_A": 0.51, "guest_Bader_charge_e": -2.16, "segregation_energy_eV": -0.05}}], "lowest_form": {"segregation_energy_eV": {"r²SCAN": -2.0, "PBEsol": -1.68, "RPBE": -1.95}, "agreement": "The methods agree on the sign. In r²SCAN, PBEsol and RPBE the interface binds the guest. They span 0.32 eV, or 16% of the largest."}, "cohesion": {"method": "The cell is parted between its two materials by 13 Å of vacuum, with a dipole correction, and relaxed. The change in the work of separation is the guest's energy on the faces less that in its lowest form at the interface (Rice and Wang's measure), so a positive one strengthens it and a negative one embrittles it. This is ideal brittle parting, with no plasticity, and it matters only as far as the guest gathers there. r²SCAN relaxed 7 of the potential's forms on the faces. The two materials stay joined at the cell's second interface.", "lab_check": "This sort missed its lab check, of the sign of a guest's effect on adhesion. With the guest in the lowest form that counted on either face, r²SCAN (in some cases r²SCAN+rVV10) had the right sign in 12 of 13 cases where it lowers a measured adhesion, and in 6 of 11 where it raises one (3 of 11 before we found values on oxides' faces unsound, and stopped counting them). With the guest kept on the wire's face those were 9 of 13 and 9 of 11. Most of the measurements are loose, and a bare face can be far more reactive than a real one.", "doubts": ["Some of these results are doubtful; see the notes after them."], "with_the_guest_on_the_face_of_the_wire": {"form": "added, 1.0 Å beneath the outermost plane of the face of CoSi2, on a site of Co, whose atom it has pushed out", "r²SCAN": {"site_without_the_guest": {"neighbours": "7 Si at a mean 2.29 Å"}, "guest_to_the_pushed_atom_A": 4.74, "guest_off_that_site_A": 0.42, "guest_to_neighbours_A": {"Si": [2.04, 2.07, 2.07, 2.08, 2.08]}, "guest_Voronoi_volume_A3": 12.0, "largest_move_of_the_host_but_for_the_pushed_atom_A": 0.4, "guest_Bader_charge_e": -2.51, "change_in_work_function_eV": -0.32, "segregation_energy_eV": -1.29}, "change_in_work_of_separation_eV_per_guest": {"r²SCAN": 0.71, "PBEsol": 0.52, "RPBE": 0.77}, "at_this_coverage": {"r²SCAN": {"J_m2": 0.1, "percent_of_the_clean_work": 3.5}}, "agreement": "The methods agree on the sign. In r²SCAN, PBEsol and RPBE it raises the work of this parting, which isn't the easiest. They span 0.25 eV, or 32% of the largest."}, "with_the_guest_on_the_face_of_the_other_material": {"form": "added, 0.8 Å beyond the outermost plane of the face of SiC", "r²SCAN": {"guest_to_neighbours_A": {"C": [1.67], "Si": [1.93, 1.93, 1.94]}, "largest_move_of_the_host_A": 0.29, "guest_Bader_charge_e": -1.69, "change_in_work_function_eV": -1.02, "segregation_energy_eV": -1.67}, "change_in_work_of_separation_eV_per_guest": {"r²SCAN": 0.33, "PBEsol": -0.13, "RPBE": 0.13}, "at_this_coverage": {"r²SCAN": {"J_m2": 0.05, "percent_of_the_clean_work": 1.6}}, "agreement": "The methods disagree on the sign. In PBEsol it lowers the work of separation of the interface. In r²SCAN and RPBE it raises the work of separation of the interface. They span 0.46 eV, or 139% of the largest."}, "notes_on_the_results": {"doubts": ["In a form that counts on the faces, the pushed Co atom lies 4.7 Å from the guest. So they're nearly two separate defects, which may gain more by parting further than was allowed.", "In r²SCAN, PBEsol and RPBE, on the faces, the cell without the guest is magnetic, and the guest can change its moments."]}}, "structure": {"about": "The lowest form at the interface, relaxed in r²SCAN, in Å, from the guest outwards. The interface is normal to z.", "cell": [[11.276, 0.0, 0.0], [-5.638, 9.765, 0.0], [0.0, 0.0, 22.622]], "atoms": "C 0.00 0.00 0.00; Si 1.63 0.77 -0.24; Si -0.51 -0.22 1.83; Si -0.85 -0.38 -1.70; Co -0.54 1.77 -0.81; Co 1.07 -1.49 -0.85; Si -0.93 -2.58 -0.40; C 0.68 1.06 2.52; Si -2.66 0.94 -0.39; C -0.11 -1.96 2.44; Si 2.43 0.57 1.93; Co -2.78 -1.29 -0.84; Si 0.18 2.77 1.82; C -2.27 0.20 2.43; Si 1.62 -2.44 1.78; Si 3.04 -0.37 -1.81; Si 1.17 -1.39 -3.23; Si 1.23 2.99 -1.81; Si -0.65 1.85 -3.22; Si -2.78 1.93 1.83; Co 3.12 1.88 -1.28; Si 2.97 -2.56 -0.37; Si -1.40 -3.23 1.83; C 2.92 -1.20 2.41; Si -0.57 3.94 -0.36; Si -3.52 -1.06 1.68; Co -0.71 -0.31 -3.98; Si 1.24 -3.60 -1.79; Si -2.45 2.95 -1.77; C -1.55 3.26 2.41; Si -2.63 -1.38 -3.26; Si 0.69 1.04 4.37; Si -2.65 -3.51 -1.80; Si -0.13 -1.99 4.33; Co -0.70 -4.62 -1.21; C 3.75 1.79 2.46; C -3.17 -2.81 2.37; Si -2.32 0.22 4.31; C 1.54 3.99 2.41; Si -4.56 -0.29 -1.82; Co -4.43 1.92 -1.22; Si 3.09 1.87 -3.47; Si 1.18 0.75 -4.86; Si 4.99 0.85 -0.48; Co 3.06 -0.33 -4.06; Si 3.11 4.00 -0.48; Co 4.82 -1.43 -0.83; C 1.16 -0.73 4.92; Si 3.30 3.54 1.83; Co 1.19 2.95 -4.10; Si 4.66 -1.71 1.63; C 1.99 -4.22 2.40; C -1.06 1.51 4.93; Si 2.90 -1.24 4.30; C -1.89 -1.53 4.91; Si -0.70 -2.45 -4.87; Co 1.21 -3.54 -4.08; Si -2.53 0.80 -4.87; Si -1.50 3.26 4.30; Co -2.51 2.96 -4.04; C -4.51 2.48 2.43; Co 3.20 -4.71 -0.83; Si -0.69 -4.63 -3.42; C 2.00 2.28 4.96; C -5.29 -0.52 2.35; Si -4.43 1.88 -3.43; Co -2.59 -3.54 -4.06; Si 3.74 1.77 4.35; Si -3.20 -2.78 4.27; Co -4.46 -0.29 -4.11; Si -4.48 4.07 -0.48; Si 1.55 4.01 4.31; Si 4.94 -1.40 -3.27; C 0.28 -3.75 4.93; Si -5.81 1.24 1.82; Si 3.67 -4.74 1.65; Si 3.07 -2.47 -4.85; Si 4.95 -3.56 -1.80; Si -0.67 4.04 -4.86; Si 2.01 -4.25 4.30; Si -0.66 -0.29 -6.35; C -4.06 0.73 4.92; Si 3.09 -4.65 -3.25; C 4.19 0.01 4.92; C 5.03 -3.51 2.30; C 3.32 -3.00 4.90; C -0.19 4.51 4.89; Si -4.50 2.49 4.32; Si -4.92 4.25 1.83; Si 1.15 -0.73 6.80; C -3.22 3.76 4.93; Si 4.95 0.78 -4.89; Si -1.07 1.50 6.80; Si 3.07 4.06 -4.89; Si 3.12 -0.27 -6.33; Si 1.23 2.88 -6.38; Si 6.72 -2.44 -0.42; Si -1.90 -1.54 6.79; C -2.77 -4.51 4.93; Si -6.31 2.99 -1.88; Si 5.93 -0.52 4.26; Co 4.96 -3.56 -4.06; Co 1.27 0.69 -7.22; Si 1.13 -3.51 -6.37; C -0.61 -0.26 7.34; Si -2.59 2.98 -6.31; Si 5.03 -3.51 4.22; Si 1.98 2.28 6.83; Co -0.78 -2.44 -7.22; Co -2.46 0.90 -7.22; Si -2.53 -3.58 -6.33; Si -4.41 4.05 -4.87; Si -4.35 -0.23 -6.39; Si 0.29 -3.75 6.82; C 2.41 0.54 7.45; C 0.21 2.76 7.42; Si -4.08 0.71 6.81; C 1.59 -2.47 7.42; Si 4.16 0.00 6.82; Si 6.77 -4.06 1.66; Co -6.31 2.97 -4.16; Si 3.31 -3.00 6.80; Si -0.19 4.51 6.80; Co 3.08 -2.42 -7.16; C -2.81 1.96 7.45; Si 1.13 -1.49 -8.01; Si -0.49 1.86 -8.01; Co -0.71 4.02 -7.18; C -1.43 -3.27 7.45; Co 6.82 -4.59 -0.87; C 6.34 -2.28 4.88; C -3.63 -1.05 7.41; Si -3.21 3.74 6.83; Si -2.57 -1.22 -8.00; C -6.23 3.01 4.94; C -6.65 4.77 2.43; Si -2.76 -4.50 6.83; Si 6.83 -2.46 -4.87; Si 4.97 -3.55 -6.32; Si 3.09 1.86 -8.02; Co 5.01 0.83 -7.22; Co 3.11 4.02 -7.21; C 3.30 3.52 7.44; Si 6.82 -4.64 -3.27; C 4.61 -1.76 7.43; Si -0.62 -0.26 9.20; Si 5.02 -1.36 -7.64; Si -6.66 4.77 4.33; Si -0.67 -4.59 -8.02; Si -4.37 1.89 -8.02; Co -4.48 4.06 -7.19; Si 3.04 -4.60 -7.64; Si -6.31 2.97 -6.41; C -5.82 1.24 7.43; Si 6.33 -2.28 6.79; C 3.72 -4.75 7.43; Si 1.38 0.51 -9.49; Si 2.38 0.59 9.37; Si 0.15 2.72 9.32; Si -6.24 3.00 6.82; Si 1.58 -2.41 9.32; Si -2.29 1.08 -9.49; Si -0.95 -2.38 -9.49; C -4.93 4.24 7.43; Si -2.85 1.91 9.37; C 0.56 1.01 9.93; Si -1.38 -3.28 9.37; Si -3.58 -1.09 9.32; C -0.11 -1.91 9.93; C -2.30 0.12 9.93; Si 2.94 -2.61 -9.45; Si -0.36 3.99 -9.45; Co 6.91 -2.47 -7.19; C 2.91 -1.14 9.89; Si 3.28 3.51 9.31; C -1.62 3.23 9.89; Si 4.62 -1.74 9.33; Co -0.06 1.87 -10.41; Co 0.95 -1.81 -10.41; C 1.51 3.94 9.86; Si 5.00 0.92 -9.47; C -3.14 -2.87 9.89; Si 3.24 4.04 -9.47; Co -2.74 -0.84 -10.41; C 6.76 -4.02 7.43; C 3.73 1.81 10.00; C 1.95 -4.20 9.86; Co 4.78 -1.38 -9.78; Si -0.62 -0.26 -10.97; Co 3.10 1.82 -10.45; Si -5.84 1.23 9.31; Si 3.68 -4.75 9.33; Si -4.45 4.01 -9.47; C -5.32 -0.52 9.86; Si 6.83 -4.68 -7.64; C -4.59 2.47 10.00; Si 2.99 -0.67 -10.90; Si -4.93 4.24 9.31; Co 3.29 -4.80 -9.78; Co -0.68 -4.52 -10.45; Co -4.28 1.92 -10.45; Si -2.07 3.07 -10.90; Si 1.46 3.48 -10.96; Si -2.77 -3.18 -10.90; C 5.02 -3.52 9.97; Si 1.59 -3.93 -10.96; Si 6.85 -2.17 -9.45; Si -4.90 -0.34 -10.96; Si 6.75 -4.06 9.33; Si 5.02 -3.52 -10.72; Co 6.99 -4.37 -9.78; C -6.63 4.70 10.00; Si -6.26 2.99 -11.08"}, "notes_on_the_results": {"doubts": ["In a form that counts in the perfect crystal, the pushed Co atom lies 4.7 Å from the guest. So they're nearly two separate defects, which in our tests of CoSi2 gained nothing by parting further."]}, "run_times": ["relaxations with the learned potential PET-MAD, which propose the guest's sites, 4 runs (96 to 212 atoms): 152 to 1,550 s each on 16 vCPUs (AMD EPYC).", "r²SCAN relaxation, 18 runs (96 to 213 atoms): 70 to 960 s each on 8 vCPUs (AMD EPYC, Intel Xeon).", "r²SCAN single point, with a search for lower electronic states, in the DFT code, 3 runs (96 to 97 atoms): 339 to 477 s each on 8 vCPUs (AMD EPYC).", "PBEsol stresses of the perfect crystal, for its lattice, in the DFT code (3 atoms): 6 s on 16 vCPUs (AMD EPYC).", "PBEsol single point, with a search for lower electronic states, in the DFT code, 2 runs (96 to 97 atoms): 151 to 176 s each on 8 vCPUs (AMD EPYC).", "RPBE stresses of the perfect crystal, for its lattice, in the DFT code (3 atoms): 6 s on 16 vCPUs (AMD EPYC).", "RPBE single point, with a search for lower electronic states, in the DFT code, 2 runs (96 to 97 atoms): 135 to 163 s each on 8 vCPUs (AMD EPYC).", "r²SCAN single point, with a search for lower electronic states, in the DFT code (212 atoms): 862 s on 16 vCPUs (AMD EPYC).", "r²SCAN single point, with a search for lower electronic states, in the DFT code, 10 runs (212 to 213 atoms): 37 to 103 s each on one H200.", "PBEsol single point, with a search for lower electronic states, in the DFT code, 3 runs (212 to 213 atoms): 21 to 49 s each on one H200.", "PBEsol single point, with a search for lower electronic states, in the DFT code (212 atoms): 337 s on 16 vCPUs (AMD EPYC).", "RPBE single point, with a search for lower electronic states, in the DFT code, 3 runs (212 to 213 atoms): 20 to 54 s each on one H200.", "RPBE single point, with a search for lower electronic states, in the DFT code (212 atoms): 403 s on 16 vCPUs (AMD EPYC).", "r²SCAN relaxation, 4 runs (212 to 213 atoms): 675 to 1,146 s each on 16 vCPUs (AMD EPYC).", "r²SCAN relaxation, 7 runs (212 to 213 atoms): 18 to 59 s each on one H200.", "r²SCAN relaxation, 7 runs (212 to 213 atoms): 19 to 53 s each on one H100.", "r²SCAN single point, with a search for lower electronic states, in the DFT code, 2 runs (213 atoms): 38 to 50 s each on one H100.", "PBEsol single point, with a search for lower electronic states, in the DFT code (213 atoms): 27 s on one H100.", "RPBE single point, with a search for lower electronic states, in the DFT code (213 atoms): 35 s on one H100."]}